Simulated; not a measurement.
{"film": "amorphous In–Ga–Zn oxide (In:Ga:Zn = 3:2:1)", "defect": "one added H", "method": "Plane-wave PAW DFT in VASP 6.6.1, with the potentials In_d, Ga_d_GW, Zn, O and H, at 450 eV, in a periodic amorphous cell of about 72 metal atoms, made self-consistent at the one k-point (¼, ¼, ¼). Each run begins with a rough one in PBEsol, which in a charged cell gives a BRMIX warning, as it starts from neutral atoms. Every run is a single point at a structure that r²SCAN relaxed in our DFT code, in a cell that a learned potential had quenched. A defect's structure is a minimum from a search about one site. It needn't be the lowest there, nor its charge the stable one. The cell has one defect for about 100 O, and a uniform background cancels any charge. Its O are matched to the perfect film's by the least movement, which also names any vacant site, and a distance from the defect is from the nearest of that site and its H. r²SCAN and LAK are meta-GGAs, and HSE06 is a screened hybrid. A quadrupole coupling, as NMR sees it, is C_Q = eQV_zz/h, where V_zz is the largest principal value in size of the electric field gradient at the nucleus, with the atoms at rest and no spin. η is that tensor's asymmetry, from 0 to 1, and near 1 the sign of C_Q means little. Q is 2.85783 for ²H, −25.58 for ¹⁷O, 772 for ¹¹⁵In, 107 for ⁷¹Ga and 122 for ⁶⁷Zn, in mb (Pyykkö, Mol. Phys. 116, 1328, 2018), the last good to 8%. The cores are frozen, so their polarisation is left out. The atoms described are any H, any hydroxyl's O, the nearest metal to any H on metal and, where electrons are trapped, the nearby metal or pair of metals whose spheres gain most s electrons in r²SCAN. Beside an H, those must also match the metals that hold the electrons in our DFT code. If that leaves no O or no metal, the most changed one is added, which is that within 4 Å whose 1s level the defect moves most, up or down. In, Ga and Zn count as bonded to O within 2.65, 2.35 and 2.5 Å, and to H within 2.45, 2.2 and 2.25, and H to O within 1.3.", "film's_making": "The film is modelled by 8 cubic, periodic and stoichiometric cells of 174 atoms, with no surface and no hydrogen of their own. A learned potential cooled each from a melt, at 10 K/ps from 1,900 to 700 K, at no pressure. r²SCAN relaxed the cells to zero pressure, though a cube keeps a shear stress of about 1 GPa, and aged them: it put a vacancy (neutral, and +2) or a proton at each O, or a hydride beside each metal atom, relaxed, undid that and relaxed again, and kept any form that was over 0.04 eV lower with no O–O or metal–metal bond. A wider search can still find lower ones. A sputtered or ALD film isn't made so, and its structure may differ.", "known_errors": "Against PySCF's r²SCAN with all electrons in 11 small molecules, the gradients at In, Ga and Zn were on average 10 to 12% too small with the usual potentials, and 2 to 4% with semicore ones, which free the next s and p shells. With either they were about 4% too small at O, and 3% too large at H. In four cells of amorphous InGaZnO₄, semicore potentials raised In's by 10%, Ga's by 9% and Zn's by 4%. No value here is corrected for that. In five defects' cells with the usual potentials, a cutoff of 600 eV or four k-points moved an element's in r²SCAN by under 1% on average. No larger cell was tried, and no second code has repeated a film.", "lab_check": "Against seven measured couplings of Zn, Ga and O in crystalline oxides and hydroxides, r²SCAN's median miss was 20%, which misses our bar of 15%, LAK's 20% and HSE06's 18%. r²SCAN's were 20 to 26% too small at three Ga, 43% at the one Zn, and up to 17% too large at three O. With semicore potentials, which we tried afterwards, its median miss was 18%. We found none at In or H, or in a film.", "series": "Quadrupole couplings: added H atoms in amorphous In–Ga–Zn oxide (In:Ga:Zn = 3:2:1)", "cell": {"name": "cell 8, site 107", "atoms_with_no_defect": "In36 Ga24 Zn12 O102", "side_Å": 13.08, "film's_density_g/cm³": 6.15}, "charge": "−1", "hydrogen_is": "a hydroxyl", "atoms_within_4_Å_of_the_defect_or_described_below,_by_their_numbers_in_this_cell,_xyz_in_Å": "H 174: 0.00 0.00 0.00; O 104: 0.08 0.51 0.81; O 89: -1.64 -0.69 -1.29; O 131: 1.09 1.28 -1.52; Zn 64: 1.71 1.64 0.45; O 87: 0.69 -2.29 -0.89; Zn 65: -0.41 -0.60 2.51; O 107: -1.78 -1.62 1.22; Ga 54: -1.23 -2.41 -0.39; In 17: -2.70 0.10 0.44; In 33: 1.52 -0.55 -2.53; Zn 70: -1.14 2.57 1.09; O 154: 1.14 -1.86 2.21; O 145: -2.37 1.96 -0.48; In 27: -0.78 2.31 -1.95; O 117: -2.04 1.08 2.23; Ga 57: 1.78 -2.61 0.66; O 149: 0.73 2.98 1.72; O 120: -0.24 -0.21 -3.70; Ga 41: -2.28 -0.25 -2.98; O 73: 3.35 1.24 1.40; O 105: 0.44 0.66 3.91; In 31: 4.39 -0.71 -2.59", "about_this_form": ["Its H is bonded as at charge +1, and metals nearby trap the two further electrons. Except in Ga-rich films with no In, such forms nearly always lie over their site's form at +1 in HSE06, even with the Fermi level at the conduction edge.", "The film doesn't go back once this defect is undone, so its changes include a lasting rearrangement."], "nuclei": [{"nucleus": "²H of atom 174", "is": "a hydroxyl's H", "neighbours_(and_how_many_O_each_metal_has)": "nearest O at 0.965 and 2.20 Å; its O has Zn at 2.01 Å (5 O), Zn at 2.09 Å (6 O), Zn at 2.40 Å (6 O)", "C_Q_MHz": {"r²SCAN": 0.297, "LAK": 0.297, "HSE06": 0.299}, "η": {"r²SCAN": 0.04, "LAK": 0.04, "HSE06": 0.04}}, {"nucleus": "¹⁷O of atom 104", "is": "a hydroxyl's O", "neighbours_(and_how_many_O_each_metal_has)": "Zn at 2.01 Å (5 O), Zn at 2.09 Å (6 O), Zn at 2.40 Å (6 O); H at 0.965 Å", "from_the_defect_Å": 0.97, "in_the_perfect_film": "Zn at 1.93 Å (4 O), In at 2.09 Å (5 O), In at 2.14 Å (6 O)", "moved_from_there_Å": 1.66, "in_the_perfect_film_in_r²SCAN": {"C_Q_MHz": 3.91, "η": 0.69}, "C_Q_MHz": {"r²SCAN": -6.44, "LAK": -6.77, "HSE06": -6.48}, "η": {"r²SCAN": 0.29, "LAK": 0.23, "HSE06": 0.3}}, {"nucleus": "¹¹⁵In of atom 33", "is": "a metal with a share of the trapped electrons", "neighbours": "O at 2.13, 2.14, 2.37 and 2.54 Å; nearest metal In at 2.88 Å", "from_the_defect_Å": 3.0, "in_the_perfect_film": "O at 2.06, 2.08, 2.09, 2.17 and 2.47 Å; nearest metal Ga at 3.27 Å", "moved_from_there_Å": 0.98, "s_electrons_gained_in_r²SCAN": 0.16, "in_the_perfect_film_in_r²SCAN": {"C_Q_MHz": -126, "η": 0.2}, "C_Q_MHz": {"r²SCAN": 455, "LAK": 454, "HSE06": 475}, "η": {"r²SCAN": 0.6, "LAK": 0.65, "HSE06": 0.62}}, {"nucleus": "¹¹⁵In of atom 31", "is": "a metal with a share of the trapped electrons", "neighbours": "O at 2.11, 2.18, 2.21 and 2.37 Å; nearest metal In at 2.88 Å", "from_the_defect_Å": 5.15, "in_the_perfect_film": "O at 2.06, 2.11, 2.18, 2.22 and 2.27 Å; nearest metal In at 3.10 Å", "moved_from_there_Å": 0.18, "s_electrons_gained_in_r²SCAN": 0.09, "in_the_perfect_film_in_r²SCAN": {"C_Q_MHz": 378, "η": 0.54}, "C_Q_MHz": {"r²SCAN": 372, "LAK": 374, "HSE06": 389}, "η": {"r²SCAN": 0.09, "LAK": 0.06, "HSE06": 0.09}}], "other_atoms_within_4_Å": {"columns": "the atom (and its neighbours), its distance from the defect in Å, C_Q in MHz in the perfect film in r²SCAN, the same here in r²SCAN, LAK and HSE06, and η here in r²SCAN", "rows": ["O 89 (InGa2, was In2Ga2) 2.20 3.97 4.35 4.13 4.50 0.84", "O 131 (In3Zn, was In3) 2.27 5.85 -2.11 -2.02 2.12 0.96", "Zn 64 (5 O, was 4 O) 2.41 -22.1 16.7 17.0 16.7 0.82", "O 87 (In2Ga2) 2.55 2.76 3.55 3.37 3.68 0.20", "Zn 65 (6 O, was 5 O) 2.61 10.8 -5.0 -5.1 -5.1 0.86", "O 107 (InGaZn2) 2.70 1.40 2.13 2.00 2.25 0.73", "Ga 54 (5 O) 2.73 -7.5 8.8 8.8 9.2 0.53", "In 17 (5 O) 2.74 174 -111 -112 -114 0.93", "Zn 70 (6 O, was 5 O) 3.01 8.8 13.4 13.5 13.7 0.67", "O 154 (Ga2Zn) 3.10 5.73 5.59 5.20 5.81 0.48", "O 145 (In2GaZn) 3.12 -2.78 2.86 2.70 3.01 0.57", "In 27 (6 O) 3.13 -133 212 209 222 0.34", "O 117 (InGaZn2) 3.21 -4.08 -4.14 -3.92 -4.35 0.51", "Ga 57 (4 O) 3.22 8.1 7.0 7.0 7.3 0.72", "O 149 (InGaZn2) 3.51 -2.86 -3.68 -3.53 -3.84 0.31", "O 120 (In3Ga) 3.71 -2.14 2.06 2.00 2.13 0.55", "Ga 41 (5 O) 3.76 6.6 9.7 9.9 10.1 0.27", "O 73 (Ga2Zn) 3.84 6.37 6.20 5.82 6.39 0.46", "O 105 (Ga2Zn) 3.99 5.24 5.33 4.92 5.56 0.58"]}, "run_times": ["r²SCAN ground state, with core levels and field gradients, in VASP, 2 runs (174 to 175 atoms): 703 to 884 s each on 16 vCPUs (Intel Xeon).", "LAK ground state, with core levels and field gradients, in VASP (175 atoms): 737 s on 16 vCPUs (AMD EPYC).", "HSE06 ground state, with core levels and field gradients, in VASP (175 atoms): 3,404 s on 16 vCPUs (AMD EPYC)."]}